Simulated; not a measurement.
{"material": "amorphous SiO₂/largely crystalline HfO₂ with an oxide layer of 75% Be and 25% Ge", "family": "dipole layers between amorphous silica and largely crystalline hafnia", "design": {"dopant": "Be", "codopant": "Ge", "share": 25}, "added_cations_1e14_per_cm2": {"Be": 5.44, "Ge": 1.81}, "method": "Learned potentials made this structure. NEP89 quenched the two films, and PET-MAD relaxed them, and then, with every mass set to 25 u, melted the middle of the stack at 5000 K, held it at 3200 K for 4.5 ps, cooled it to 1400 K in 9 ps and then to 100 K, and relaxed it. r²SCAN at 500 eV (PAW, Γ point, dipole correction) then relaxed it for up to 12 steps, towards 0.12 eV/Å. Atoms tagged 0 stayed where the potentials put them, and those tagged 2 moved as one body. The undoped stacks' and crystalline oxides' values were calculated beforehand in the DFT code, with the same PAW files. A threshold shift is the vacuum step of a blank, which is the same stack with a layer of HfO₂, less this stack's.", "check_against_measurements": "This method missed its check: for six elements, differences between mean shifts were 0.32 V off, where 0.25 was allowed and predicting no change gives 0.44. That supports a large change's direction, and not its size. The other quantities are unchecked. No measured shift was compared for Be. No measured shift was compared for Ge.", "limits": "There is no silicon channel, gate metal or fixed charge, and the layer was put at the interface by hand. The potentials have no explicit long-range electrostatics. PET-MAD's energies favour large dipoles more than r²SCAN's do, so it probably exaggerates differences between layers. The slab's free faces can set its gap. The melt's height is fixed by an assumed volume for each oxide, which the added thickness mostly repeats.", "note": "This is one small glass. Its step scatters from glass to glass by 0.6 to 1.2 V, depending on the layer, so only the mean of many is a prediction. A state's shares are as the DFT code divides it among the atoms, and another division would give other shares.", "zero_of_the_shifts": "The blank only adds HfO₂ to HfO₂, which should shift nothing, yet its vacuum step lies 0.26 ± 0.05 V from that of the stack with no layer, for an unknown cause. So the zero of these shifts is unsure by about that much, and those from the blank were mostly more negative than the measured ones.", "threshold_shift_of_all_cells_V": {"mean": 0.095, "standard_error": 0.079, "cells": 124, "mean_from_the_stack_with_no_layer": 0.355}, "r2SCAN": {"vacuum_step_hafnia_less_silica_eV": -1.083, "slab_gap_eV": 4.569, "highest_filled_state_shares": {"O": 0.95, "Si": 0.0, "Hf": 0.05, "Ge": 0.0, "Be": 0.0}, "lowest_empty_state_shares": {"O": 0.39, "Si": 0.0, "Hf": 0.6, "Ge": 0.0, "Be": 0.0}, "threshold_shift_V": -0.502, "largest_force_left_eV_per_angstrom": 0.097, "dopants": {"Be": {"effective_coordination_number": 3.11, "oxygen_bond_angstrom": 1.577, "share_of_its_oxygens_on_Si": 0.31, "share_of_its_oxygens_on_Hf": 0.81}, "Ge": {"effective_coordination_number": 3.98, "oxygen_bond_angstrom": 1.745, "share_of_its_oxygens_on_Si": 0.25, "share_of_its_oxygens_on_Hf": 0.62}}, "Si_O_Si_bridges": 42, "oxygens_on_one_Si": 13, "O_O_bonds": 0}, "structure_from_the_learned_potentials": {"cell_angstrom": [10.5, 10.5, 28.0], "elements": "O O Si O O O O Si O O O Si O O O Si O Si Si O O O O O O O Si O Si Si O O O Si O O Si O Si O Si O O O O Si O O Si O Si O O O O Si O O Si O O Si Si O O Si Si O Si Si O O O Hf O Hf O Hf Hf Hf Hf Hf O O O O O Hf O O O O O O O Hf O Hf O Hf O Hf O O Hf O Hf O Hf O O O Hf O O O O Hf O O O O O Hf O Hf Hf O O O Hf O Hf O O O O Hf O Hf O O O O Ge Ge Be O O O O Be Be O O O Be Be O O Be O", "tags": "011101100111100111110100110110010101000001100110000011000111101100001101111222121222221211121211222122211122121111222122121211211211111122222121111111111111111111", "positions_angstrom": [[8.967, 6.445, 8.212], [9.255, 9.583, 17.291], [8.224, 6.373, 14.558], [4.98, 6.794, 9.763], [9.405, 0.626, 8.098], [7.698, 3.739, 12.047], [9.24, 5.065, 10.371], [9.169, 3.607, 6.343], [5.308, 5.463, 5.384], [0.306, 9.652, 19.215], [7.564, 8.981, 12.514], [7.531, 7.458, 11.946], [4.177, 8.429, 11.733], [7.286, 8.563, 7.975], [1.901, 3.538, 7.625], [0.661, 2.02, 10.623], [8.974, 10.394, 10.762], [2.042, 4.316, 9.009], [9.852, 10.309, 9.408], [2.864, 9.529, 9.781], [4.008, 9.13, 7.464], [3.615, 4.703, 9.173], [6.119, 5.39, 7.816], [0.86, 5.498, 8.885], [4.061, 0.542, 11.536], [7.487, 1.13, 12.529], [3.455, 10.267, 8.46], [9.638, 2.578, 10.631], [3.187, 9.651, 11.382], [6.698, 5.622, 6.265], [3.082, 10.198, 5.302], [0.708, 0.612, 9.834], [2.336, 0.606, 7.636], [0.265, 8.724, 17.784], [7.866, 4.524, 5.918], [0.927, 1.648, 12.176], [9.377, 0.523, 6.471], [7.292, 7.122, 5.909], [1.704, 3.716, 6.022], [3.676, 7.601, 5.169], [1.979, 0.696, 6.041], [1.968, 9.664, 12.402], [6.09, 6.755, 12.116], [3.804, 6.419, 7.349], [4.608, 0.813, 8.982], [6.685, 2.504, 12.179], [6.386, 10.263, 10.554], [8.884, 2.026, 6.018], [8.414, 7.812, 8.886], [9.402, 3.874, 7.928], [4.685, 5.792, 8.54], [0.396, 0.261, 5.893], [1.658, 3.205, 10.15], [6.925, 5.414, 14.63], [2.661, 4.949, 5.459], [9.754, 5.168, 8.833], [0.123, 4.007, 5.66], [10.216, 4.131, 12.728], [7.616, 10.307, 11.602], [3.542, 5.882, 11.808], [7.897, 7.524, 10.382], [7.172, 8.71, 6.341], [9.197, 3.891, 11.471], [5.887, 2.322, 10.774], [8.358, 9.813, 5.972], [4.127, 9.036, 5.848], [3.829, 6.07, 5.766], [2.122, 2.226, 5.465], [4.663, 6.947, 11.353], [5.222, 0.885, 10.449], [5.762, 9.239, 5.675], [9.775, 8.746, 8.99], [2.509, 4.672, 17.099], [3.836, 3.194, 17.53], [0.095, 3.155, 15.728], [3.832, 9.47, 21.297], [0.33, 5.589, 22.776], [2.079, 1.634, 22.4], [2.438, 0.084, 15.468], [7.327, 4.226, 21.307], [5.578, 5.996, 18.705], [2.08, 6.886, 22.405], [9.07, 5.636, 20.825], [7.332, 8.034, 22.831], [9.068, 0.386, 20.813], [0.33, 8.032, 22.827], [3.872, 4.519, 19.216], [0.33, 4.223, 21.302], [5.598, 4.491, 17.324], [3.697, 9.681, 18.972], [5.594, 1.953, 17.263], [5.583, 8.356, 21.016], [2.265, 4.202, 13.705], [2.079, 5.635, 20.821], [1.675, 7.75, 17.968], [5.192, 5.549, 15.515], [7.327, 2.781, 22.829], [7.329, 9.472, 21.297], [9.076, 3.11, 21.013], [7.244, 3.086, 17.685], [9.079, 8.356, 21.013], [0.329, 9.471, 21.298], [7.324, 0.339, 22.771], [7.28, 1.7, 19.126], [9.057, 5.705, 18.72], [8.731, 4.542, 17.073], [9.075, 1.635, 22.399], [5.578, 3.109, 21.015], [2.056, 0.611, 18.639], [5.581, 5.638, 20.823], [3.74, 1.742, 19.012], [1.038, 6.563, 13.16], [1.039, 2.754, 13.947], [2.618, 1.554, 16.793], [3.831, 0.336, 22.77], [2.081, 3.106, 21.01], [0.33, 2.779, 22.822], [8.991, 0.548, 18.686], [5.577, 0.386, 20.811], [3.83, 8.031, 22.827], [7.351, 4.445, 19.216], [2.08, 8.356, 21.013], [7.342, 9.687, 19.149], [5.581, 6.885, 22.409], [4.396, 3.513, 15.472], [7.533, 8.338, 17.289], [5.578, 1.632, 22.4], [7.363, 6.991, 18.812], [0.364, 4.89, 19.127], [0.322, 0.339, 22.77], [5.565, 0.478, 18.685], [3.603, 9.099, 16.368], [2.197, 5.818, 18.641], [2.827, 1.725, 14.059], [4.631, 0.419, 14.996], [0.305, 1.694, 18.35], [7.326, 5.589, 22.787], [9.078, 6.886, 22.409], [3.826, 2.778, 22.829], [3.83, 4.223, 21.304], [2.077, 0.384, 20.817], [8.089, 7.679, 15.455], [3.83, 5.588, 22.779], [3.906, 7.063, 18.593], [4.484, 2.107, 14.45], [2.6, 5.872, 13.313], [4.936, 9.784, 16.028], [1.222, 9.909, 16.984], [9.618, 5.528, 14.822], [8.715, 1.844, 17.048], [5.62, 2.774, 13.337], [10.366, 5.634, 13.378], [10.213, 2.262, 16.982], [3.769, 6.423, 14.493], [8.558, 6.639, 12.933], [0.748, 0.546, 14.388], [3.289, 8.408, 17.89], [9.703, 4.417, 15.886], [9.761, 7.352, 17.832], [6.089, 9.766, 17.019], [1.09, 0.255, 12.913], [5.83, 6.953, 16.785]]}, "structure_after_r2SCAN": {"cell_angstrom": [10.5, 10.5, 28.0], "elements": "O O Si O O O O Si O O O Si O O O Si O Si Si O O O O O O O Si O Si Si O O O Si O O Si O Si O Si O O O O Si O O Si O Si O O O O Si O O Si O O Si Si O O Si Si O Si Si O O O Hf O Hf O Hf Hf Hf Hf Hf O O O O O Hf O O O O O O O Hf O Hf O Hf O Hf O O Hf O Hf O Hf O O O Hf O O O O Hf O O O O O Hf O Hf Hf O O O Hf O Hf O O O O Hf O Hf O O O O Ge Ge Be O O O O Be Be O O O Be Be O O Be O", "tags": "011101100111100111110100110110010101000001100110000011000111101100001101111222121222221211121211222122211122121111222122121211211211111122222121111111111111111111", "positions_angstrom": [[8.967, 6.445, 8.212], [9.353, 9.798, 17.434], [8.318, 6.534, 14.634], [4.988, 6.789, 9.767], [9.405, 0.626, 8.098], [7.708, 3.796, 12.058], [9.264, 5.074, 10.379], [9.169, 3.607, 6.343], [5.308, 5.463, 5.384], [0.406, 9.891, 19.358], [7.545, 9.048, 12.515], [7.555, 7.518, 11.968], [4.156, 8.421, 11.728], [7.286, 8.563, 7.975], [1.901, 3.538, 7.625], [0.681, 2.037, 10.678], [8.974, 10.423, 10.761], [2.041, 4.319, 9.01], [9.859, 10.324, 9.418], [2.857, 9.533, 9.775], [4.008, 9.13, 7.464], [3.614, 4.705, 9.17], [6.119, 5.39, 7.816], [0.86, 5.498, 8.885], [4.057, 0.537, 11.536], [7.498, 1.196, 12.525], [3.455, 10.267, 8.46], [9.66, 2.596, 10.728], [3.174, 9.652, 11.379], [6.698, 5.622, 6.265], [3.082, 10.198, 5.302], [0.702, 0.641, 9.866], [2.336, 0.606, 7.636], [0.378, 8.95, 17.932], [7.866, 4.524, 5.918], [1.009, 1.708, 12.231], [9.377, 0.523, 6.471], [7.292, 7.122, 5.909], [1.704, 3.716, 6.022], [3.676, 7.601, 5.169], [1.979, 0.696, 6.041], [1.954, 9.703, 12.39], [6.121, 6.801, 12.122], [3.804, 6.419, 7.349], [4.608, 0.813, 8.982], [6.681, 2.57, 12.202], [6.4, 10.336, 10.546], [8.884, 2.026, 6.018], [8.414, 7.812, 8.886], [9.402, 3.874, 7.928], [4.685, 5.792, 8.54], [0.396, 0.261, 5.893], [1.66, 3.217, 10.157], [7.003, 5.595, 14.751], [2.661, 4.949, 5.459], [9.754, 5.168, 8.833], [0.123, 4.007, 5.66], [10.235, 4.213, 12.776], [7.618, 10.369, 11.603], [3.612, 5.861, 11.856], [7.923, 7.546, 10.399], [7.172, 8.71, 6.341], [9.221, 3.938, 11.518], [5.833, 2.371, 10.826], [8.358, 9.813, 5.972], [4.127, 9.036, 5.848], [3.829, 6.07, 5.766], [2.122, 2.226, 5.465], [4.69, 6.952, 11.361], [5.206, 0.923, 10.459], [5.762, 9.239, 5.675], [9.77, 8.759, 8.995], [2.649, 4.923, 17.228], [3.942, 3.409, 17.666], [0.176, 3.295, 15.812], [3.942, 9.738, 21.444], [0.44, 5.857, 22.924], [2.189, 1.902, 22.547], [2.542, 0.261, 15.618], [7.437, 4.494, 21.454], [5.688, 6.221, 18.832], [2.19, 7.154, 22.552], [9.18, 5.904, 20.972], [7.442, 8.302, 22.978], [9.178, 0.654, 20.96], [0.44, 8.3, 22.974], [3.987, 4.76, 19.356], [0.439, 4.491, 21.449], [5.7, 4.706, 17.454], [3.809, 9.924, 19.107], [5.704, 2.17, 17.425], [5.692, 8.624, 21.163], [2.301, 4.289, 13.796], [2.188, 5.903, 20.968], [1.791, 7.988, 18.151], [5.279, 5.743, 15.636], [7.437, 3.049, 22.976], [7.439, 9.74, 21.444], [9.186, 3.378, 21.16], [7.354, 3.308, 17.833], [9.189, 8.624, 21.16], [0.438, 9.739, 21.445], [7.434, 0.607, 22.918], [7.394, 1.942, 19.28], [9.18, 5.924, 18.849], [8.881, 4.748, 17.202], [9.185, 1.903, 22.546], [5.688, 3.377, 21.162], [2.166, 0.852, 18.788], [5.691, 5.906, 20.97], [3.831, 1.996, 19.17], [1.123, 6.627, 13.197], [1.087, 2.833, 14.01], [2.748, 1.746, 16.933], [3.941, 0.604, 22.917], [2.191, 3.374, 21.157], [0.44, 3.047, 22.969], [9.091, 0.772, 18.825], [5.687, 0.654, 20.958], [3.94, 8.299, 22.974], [7.466, 4.686, 19.35], [2.19, 8.624, 21.16], [7.449, 9.928, 19.292], [5.691, 7.153, 22.556], [4.517, 3.682, 15.593], [7.646, 8.541, 17.388], [5.687, 1.9, 22.547], [7.478, 7.217, 18.906], [0.485, 5.136, 19.278], [0.431, 0.606, 22.917], [5.679, 0.701, 18.829], [3.705, 9.276, 16.52], [2.319, 6.052, 18.786], [2.912, 1.864, 14.174], [4.737, 0.599, 15.149], [0.412, 1.927, 18.478], [7.436, 5.857, 22.934], [9.188, 7.154, 22.556], [3.936, 3.046, 22.976], [3.94, 4.491, 21.451], [2.186, 0.652, 20.964], [8.218, 7.826, 15.565], [3.939, 5.856, 22.926], [4.032, 7.304, 18.749], [4.56, 2.272, 14.576], [2.686, 5.936, 13.367], [5.033, 9.962, 16.179], [1.315, 10.13, 17.123], [9.698, 5.659, 14.877], [8.809, 2.055, 17.191], [5.682, 2.864, 13.412], [10.452, 5.703, 13.436], [10.306, 2.465, 17.108], [3.861, 6.522, 14.522], [8.592, 6.768, 12.996], [0.873, 0.643, 14.471], [3.402, 8.634, 18.048], [9.818, 4.585, 15.982], [9.888, 7.57, 17.97], [6.187, 9.97, 17.168], [1.182, 0.324, 12.989], [5.912, 7.162, 16.889]]}, "run_times": ["melt and quench of 2 cells with the learned potential PET-MAD, 64 runs (162 atoms): 2,275 to 5,627 s each on 4 vCPUs (AMD EPYC, Intel Xeon).", "r²SCAN relaxation, 128 runs (162 atoms): 109 to 960 s each on 16 vCPUs (AMD EPYC, Intel Xeon).", "HSE06 single point, 4 runs (162 atoms): 334 to 816 s each on 16 vCPUs (AMD EPYC, Intel Xeon)."]}